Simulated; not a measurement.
{"title": "Sb₂(g) → Sb₂*, on InP(111)A-2×2", "sort": "adsorption of a growth species", "process": "epitaxy on InP from the vapour, or its doping, pretreatment or contamination", "equation": "Sb₂(g) → Sb₂*", "surface": "InP(111)A-2×2: one In vacancy in each 2×2 unit. It is clean. In the equation, * marks a group on the surface.", "molecules": ["diantimony"], "series": [{"series": "adsorption of a growth species, as the reaction changes (crystal: InP; face: (111)A-2×2; cover: none)", "what_changes": "the reaction", "here": "Sb₂(g) → Sb₂*"}, {"series": "adsorption of a growth species, as the face changes (reaction: Sb₂(g) → Sb₂*; crystal: InP; cover: none)", "what_changes": "the face", "here": "(111)A-2×2"}, {"series": "adsorption of a growth species, as the crystal changes (reaction: Sb₂(g) → Sb₂*; face: (111)A-2×2; cover: none)", "what_changes": "the crystal", "here": "InP"}], "method": {"slab": "The slab has 8 atomic layers, and was built at the bulk's r²SCAN+rVV10 lattice constants. Its lowest two layers are held, as is the underside's ending of H on three dangling bonds in four. The top's reconstruction and cover were chosen, and weren't tested against others. For this record DFT relaxed all but the 33 held atoms of the slab's 102 (In₄₅P₄₈H₉), in a periodic cell of 14.42 by 14.42 Å at 60° (1.80 nm²) that is 27.5 Å high.", "dft": "Plane-wave PAW DFT in our DFT code, with a cutoff of 510 eV (around which the plane waves fade out), a 2×2 mesh of k-points shifted from Γ by 0.5 and 0.5 of a step, Gaussian smearing of 0.02 eV and a dipole correction. Each gas is one molecule in a box, at the same cutoff. Structures were converged on r²SCAN+rVV10's own forces, to 0.03 eV/Å unless a doubt says otherwise, by our optimiser, in which a learned potential only chooses the next point. Each energy is then a single point with a search for lower electronic states, magnetic ones included. The values in HSE06-D3(BJ), rev-vdW-DF2, RPBE and ωB97M-V are such single points on r²SCAN+rVV10's structures, and not those methods' own minima or saddles. RPBE has no dispersion term, so can put a state that dispersion binds, as it does a large adsorbed molecule, far too high.", "search": "Where a state's sites or forms were searched, that was done with the potential PET-MAD (PET-MAD-S 1.6, learned from r²SCAN without spin), with D3(BJ) added. DFT relaxed the lowest few, and its lowest is given, passing over any that were seen to have split or swapped atoms. A lower form may exist."}, "known_errors": ["This sort of step hasn't been checked against measurements. Where 17 of our saddles' energies from the gas were set against experiments, mostly for small molecules on silicon and metals, r²SCAN+rVV10 was off by 0.38 eV on average (70% of their mean size), and too low in 16. On the same structures the error was 0.30 eV (55%) in rev-vdW-DF2, 0.28 eV (51%) in RPBE.", "On our structures, mostly of non-metals, VASP's single points repeated 133 of r²SCAN+rVV10's barriers to 0.008 eV on average (1% of their mean size), and 159 reaction energies to 0.012 eV (1%). A finer k-mesh moved such values by under 0.01 eV on average (under 1%), and by 0.17 eV at most.", "Energies are electronic ones, extrapolated to no smearing, with no zero-point, thermal or entropy terms and no spin–orbit coupling. They hold for this slab and coverage, and the slab's size wasn't varied for this case."], "values": [{"quantity": "adsorption energy", "definition": "The energy with the molecule in the lowest place that was found, less that of the surface and the molecule apart, so it's negative where it binds. No path from the gas was calculated.", "eV": {"r²SCAN+rVV10": -2.19, "HSE06-D3(BJ)": -2.65, "rev-vdW-DF2": -1.89, "RPBE": -1.22, "ωB97M-V": -1.91}, "agreement": "The slab's 4 methods with dispersion agree on the sign, and span 0.76 eV, or 35% of r²SCAN+rVV10's value. RPBE, without dispersion, has the same sign as r²SCAN+rVV10."}], "notes": ["In ωB97M-V the atoms' moments differ much from r²SCAN+rVV10's in the state “Sb₂ in the gas”."], "states": {"about": "All of these are r²SCAN+rVV10's, unless a key names another method. An atom's number is its place in the cell, and a bonded neighbour is any atom within about 1.3 times the sum of the covalent radii, which at a saddle can be a mere contact. A slab's gap and edges are those of the whole thin slab at its k-points, surface states and underside included, so they aren't the material's own. Those points omit Γ, so they can overstate even the slab's gap, and serve only to compare states. Where a molecule has no bound empty level, its LUMO is a state of its box. The dipole is the whole cell's, and is positive where its positive end is on top.", "each": [{"state": "the surface", "formula": "In₄₅P₄₈H₉", "forms_relaxed_by_dft": 1, "gap_eV": {"r²SCAN+rVV10": 1.5, "HSE06-D3(BJ)": 1.88}, "band_edges_from_the_vacuum_eV": {"r²SCAN+rVV10": {"highest_filled": -4.51, "lowest_empty": -3.01}, "HSE06-D3(BJ)": {"highest_filled": -4.69, "lowest_empty": -2.81}}, "dipole_e_Å": 0.15}, {"state": "Sb₂ in the gas", "formula": "Sb₂", "bonded_neighbours_Å": {"Sb1": "Sb2 2.48", "Sb2": "Sb1 2.48"}, "bader_charges_e": {"Sb1": 0.0, "Sb2": 0.0}, "homo_lumo_gap_eV": {"r²SCAN+rVV10": 2.58, "HSE06-D3(BJ)": 3.0}}, {"state": "Sb₂ on the surface", "formula": "In₄₅Sb₂P₄₈H₉", "forms_relaxed_by_dft": 5, "bonded_neighbours_Å": {"Sb103": "P18 2.59, P17 2.59, P20 3.13, Sb104 2.90", "Sb104": "Sb103 2.90, In5 2.92, In4 2.92"}, "bader_charges_e": {"Sb103": 0.55, "Sb104": -0.36}, "gap_eV": {"r²SCAN+rVV10": 1.33, "HSE06-D3(BJ)": 1.69}, "band_edges_from_the_vacuum_eV": {"r²SCAN+rVV10": {"highest_filled": -4.64, "lowest_empty": -3.31}, "HSE06-D3(BJ)": {"highest_filled": -4.79, "lowest_empty": -3.1}}, "dipole_e_Å": -0.11, "positions_Å": "In4 9.39 4.02 18.50; In5 5.99 5.98 18.50; P17 10.66 6.18 17.66; P18 7.23 8.16 17.66; P20 10.68 10.18 17.58; Sb103 9.32 7.82 19.14; Sb104 8.05 5.62 20.54"}]}, "run_times": ["relaxations with the learned potential PET-MAD and D3(BJ) (104 atoms): 171 s on 8 vCPUs (AMD EPYC).", "r²SCAN+rVV10 relaxation in our DFT code, with the learned potential PET-MAD choosing the steps, 6 runs (102 to 104 atoms): 114 to 483 s each on 16 vCPUs (AMD EPYC, Intel Xeon).", "r²SCAN+rVV10 single point in our DFT code, with a search for lower electronic states, 6 runs (102 to 104 atoms): 148 to 375 s each on 16 vCPUs (AMD EPYC, Intel Xeon).", "rev-vdW-DF2 single point in our DFT code, with a search for lower electronic states, 2 runs (102 to 104 atoms): 157 to 242 s each on 16 vCPUs (Intel Xeon).", "RPBE single point in our DFT code, with a search for lower electronic states, 2 runs (102 to 104 atoms): 186 to 336 s each on 16 vCPUs (Intel Xeon).", "HSE06-D3(BJ) single point in our DFT code, with a search for lower electronic states (102 atoms): 1,907 s on 16 vCPUs (Intel Xeon).", "a run of our DFT code that needed more memory (102 atoms): 1,858 s on 16 vCPUs (Intel Xeon).", "ωB97M-V single point in our DFT code, with a search for lower electronic states, 2 runs (102 to 104 atoms): 92 to 105 s each on one H100.", "r²SCAN+rVV10 relaxation of a molecule in our DFT code, with the learned potential PET-MAD choosing the steps (2 atoms): 13 s on 8 vCPUs (AMD EPYC).", "r²SCAN+rVV10 single point of a molecule in our DFT code, with a search for lower electronic states (2 atoms): 21 s on 8 vCPUs (AMD EPYC).", "rev-vdW-DF2 single point of a molecule in our DFT code, with a search for lower electronic states (2 atoms): 13 s on 8 vCPUs (AMD EPYC).", "RPBE single point of a molecule in our DFT code, with a search for lower electronic states (2 atoms): 8 s on 8 vCPUs (AMD EPYC).", "HSE06-D3(BJ) single point of a molecule in our DFT code, with a search for lower electronic states (2 atoms): 14 s on 8 vCPUs (AMD EPYC).", "ωB97M-V single point of a molecule in our DFT code, with a search for lower electronic states (2 atoms): 98 s on 8 vCPUs (AMD EPYC).", "HSE06-D3(BJ) single point in our DFT code, with a search for lower electronic states (104 atoms): 29 s on one H100."]}